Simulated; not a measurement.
{"formula": "VAu5", "space_group": "Cmmm", "property": "orbital make-up of the electronic states", "method": {"name": "r²SCAN, with Löwdin's projections of the states", "program": "our DFT code", "known_error": "In our tests on 61 crystals, our DFT code and VASP agreed within 0.05 eV on a centre and 1 point on a share nine times in ten, but another choice of orbitals often changes a share by 10 to 60% of itself, and typically moves a centre by 0.1 eV, or by 0.3 for an early metal's d and 0.7 for a metal's p."}, "notes": ["Our DFT code projects the states on free atoms' orbitals, made orthogonal by Löwdin's method, and our own script averages over energy, so counts and shares are approximate.", "A shell's centre is the mean energy of the middle 80% of its filled states, over all its element's atoms, and its marks are the means around their 10% and 90% points. Its count includes its share of the bonds, so a formally empty shell has one too.", "Energies are from the Fermi level, and states are counted down to −12 eV, or −17 for V 3d. A shell may have gaps between its marks, so its centre is a mean and needn't be a level. Weight in a distant band can pull a mark far out, and the centre too.", "Densities of states are of both spins, and are converged to about 5%, except beside narrow peaks and in dips. Those at the Fermi level are averaged over about 0.1 eV, so beside a steep edge they take in its tail.", "The rest of the states lies in shells that aren't named, such as most elements' outer s, or in no orbital, as between the atoms. Most metals' empty p shells aren't projected on, so their neighbours' counts and shares take in part of that weight.", "These states are calculated without spin–orbit coupling, which would split Au 5d.", "The remaining notes are on the crystal's structure and ground state.", "r²SCAN can give a metal moments that are too large, or that the real one lacks, and can choose the wrong order."], "structure": {"cell": {"a": 4.17, "b": 12.298, "c": 4.03}, "sites": [["V", "2a", 0, 0, 0], ["Au", "2c", 0.5, 0, 0.5], ["Au", "4i", 0, 0.337, 0], ["Au", "4j", 0, 0.1628, 0.5]], "relaxed_in": "r²SCAN", "starting_structure": "a calculated one from the Alexandria database"}, "values": {"filled_shells": {"V 3d": {"electrons_per_atom": 3.8, "centre_eV": -1.48, "lower_mark_eV": -5.1, "upper_mark_eV": -0.3}, "Au 5d": {"electrons_per_atom": 9.7, "centre_eV": -4.56, "lower_mark_eV": -6.5, "upper_mark_eV": -2.6}}, "states_at_the_fermi_level_per_eV_per_atom": 0.36, "mean_states_per_eV_per_atom_in_ranges_from_the_fermi_level": {"−1.5 to 0 eV": 0.57, "−0.3 to 0 eV": 0.34, "0 to 0.3 eV": 0.49, "0 to 1.5 eV": 0.45}, "shares_at_the_fermi_level_percent": {"V 3d": 52, "Au 5d": 18, "the rest": 30}, "states_at_the_fermi_level_per_eV_per_atom_of_its_element": {"V 3d": 1.11, "Au 5d": 0.078}}, "ground_state": {"method": "r²SCAN", "program": "our DFT code", "energy_above_hull_meV_per_atom": 39, "magnetic_order": "antiferromagnetic"}, "notes_on_the_results": {"notes": ["Within 1.5 eV of the Fermi level the density of states, per eV and atom and averaged over about 0.1 eV, is highest (1.08) at −0.60 eV. It stays above half of that from −0.97 to −0.33 eV. Within 1.5 eV of the Fermi level it is lowest (0.32) at −1.10 eV."]}, "run_times": {"this_property": ["Our DFT code, r²SCAN single point with density of states (12 atoms, 294 k-points, 1,584-point k-mesh for the density of states, spin-polarised): 3.2 min on 16 vCPUs (AMD EPYC)."]}}